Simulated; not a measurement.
{"formula": "CuAlSeS", "space_group": "Cc", "property": "effective masses", "method": {"name": "r²SCAN without spin–orbit coupling or phonons, as the bare bands' conductivity masses, averaged over each edge's carriers at 300 K", "program": "The DFT code and BoltzTraP2 26.3.1", "known_error": "In our tests against HSE06 with spin–orbit coupling, r²SCAN's mean masses were 8% off for the electrons of 12 semiconductors and 13% off for the holes of nine, which were mostly too light."}, "notes": ["A carrier's mass is the harmonic mean over directions.", "The distance to the next band is the least at one k-point, among the states within 0.1 eV of the edge.", "The remaining notes are on the crystal's structure and ground state.", "r²SCAN puts Cu's and Ag's filled d levels too high, so such a compound's gap is typically 0.6 to 1.1 eV too narrow, and can close."], "values": {"electron_mass_mₑ": 0.21, "electron_masses_by_direction_mₑ": {"at 24° from the normal to the ab plane": 0.19, "at 24° from a": 0.21, "along b": 0.21}, "electron_density_of_states_mass_mₑ": 0.2, "effective_density_of_conduction_states_at_300_K_per_cm3": 2.2e+18, "conduction_bottom_at": "Γ", "distance_to_the_next_conduction_band_eV": 0.19, "hole_mass_mₑ": 0.92, "hole_masses_by_direction_mₑ": {"at 15° from the normal to the bc plane": 0.45, "along b": 1.5, "at 15° from c": 2.8}, "hole_density_of_states_mass_mₑ": 1.1, "effective_density_of_valence_states_at_300_K_per_cm3": 2.9e+19, "valence_top_at": "Γ", "distance_to_the_next_valence_band_eV": 0.13}, "structure": {"cell": {"a": 7.699, "b": 7.698, "c": 6.584, "beta": 125.29}, "sites": [["Cu", "4a", 0, 0.1403, 0], ["Al", "4a", 0.0209, 0.3812, 0.5003], ["Se", "4a", 0.1401, 0.1245, 0.7501], ["S", "4a", 0.1361, 0.3801, 0.2506]], "relaxed_in": "r²SCAN", "starting_structure": "a calculated one from the Open Quantum Materials Database"}, "ground_state": {"method": "r²SCAN", "program": "dft", "energy_above_hull_meV_per_atom": 5, "magnetic_order": "none"}, "run_times": {"this_property": ["r²SCAN single point with band energies (8 atoms, 60 k-points, bands at 109 k-points): 15 s on 4 vCPUs (AMD EPYC).", "r²SCAN single point with band energies, 4 runs (8 atoms, 60 k-points): from 8 s (bands at 320 k-points) to 19 s (bands at 287 k-points) on 16 vCPUs (AMD EPYC), summing to 53 s.", "BoltzTraP2, band interpolation and Boltzmann transport (8 atoms, 5 bands, 628 irreducible k-points): 9 s on 4 vCPUs (Intel Xeon).", "Together these used 16 vCPU-minutes."]}}